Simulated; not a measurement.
{"formula": "Rb", "space_group": "Im-3m", "property": "the elastic constants, and the bulk, shear and Young's moduli", "method": {"name": "small strains, starting from the crystal as relaxed in optB86b-vdW", "program": "VASP 6.6.1", "run_in": "optB86b-vdW", "as_run": ["VASP strained the relaxed crystal, in optB86b-vdW."], "in_general": "The cell is strained slightly along each independent direction, its atoms are relaxed, and the elastic constants are read from the stresses, in the ground state's own method and magnetic order. The moduli are Hill's means for a dense polycrystal at 0 K. They say how a perfect crystal gives at first, and nothing of when it yields or breaks. Our DFT code, VASP or ABINIT gives the forces and stresses, and our own scripts fit the constants to them. Outside our DFT code they also relax the atoms, and they correct VASP's stress for its cutoff."}, "notes": ["VASP strained the relaxed crystal, in optB86b-vdW."], "caution": "Some of these results are doubtful; see the notes after them.", "structure": {"cell": {"a": 5.534}, "sites": [["Rb", "2a", 0, 0, 0]], "relaxed_in": "optB86b-vdW", "starting_structure": "a measured one from the Crystallography Open Database"}, "values": {"bulk_modulus_in_GPa": 3, "shear_modulus_in_GPa": 1, "Young's_modulus_in_GPa": 3}, "notes_on_the_results": {"notes": ["Elastic constants in GPa (atoms relaxed under strains of about 2%): C₁₁ = 3.5, C₁₂ = 2.9, C₄₄ = 2.2.", "A polycrystal, by Hill's mean: bulk modulus 3.1 GPa, shear modulus 1.0 GPa, Young's modulus 2.7 GPa, Poisson's ratio 0.36. The crystal is so anisotropic that the mean is only a rough guide, since Reuss's and Voigt's bounds put the shear modulus between 0.6 and 1.4 GPa."]}, "run_times": {"this_calculation": ["The learned potential PET-OMat, finite-difference Hessian to precondition DFT's relaxation, 2 runs (1 atom): 1 s each on 4 vCPUs (Intel Xeon).", "VASP, optB86b-vdW relaxation in a fixed cell for the elastic constants, 2 runs (1 atom, 17×17×17 k-mesh, 1 step): 57 to 77 s each on 16 vCPUs (AMD EPYC).", "Together these used 36 vCPU-minutes."]}}